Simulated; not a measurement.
{"formula": "CaRhGa4", "space_group": "Cmcm", "property": "orbital make-up of the electronic states", "method": {"name": "r²SCAN, with Löwdin's projections of the states", "program": "our DFT code", "known_error": "In our tests on 61 crystals, our DFT code and VASP agreed within 0.05 eV on a centre and 1 point on a share nine times in ten, but another choice of orbitals often changes a share by 10 to 60% of itself, and typically moves a centre by 0.1 eV, or by 0.3 for an early metal's d and 0.7 for a metal's p."}, "notes": ["Our DFT code projects the states on free atoms' orbitals, made orthogonal by Löwdin's method, and our own script averages over energy, so counts and shares are approximate.", "A shell's centre is the mean energy of the middle 80% of its filled states, over all its element's atoms, and its marks are the means around their 10% and 90% points. Its count includes its share of the bonds, so a formally empty shell has one too.", "Energies are from the Fermi level, and states are counted down to −12 eV, or −17 for Ga 4s and Ga 4p. A shell may have gaps between its marks, so its centre is a mean and needn't be a level. Weight in a distant band can pull a mark far out, and the centre too.", "Densities of states are of both spins, and are converged to about 5%, except beside narrow peaks and in dips. Those at the Fermi level are averaged over about 0.1 eV, so beside a steep edge they take in its tail.", "The rest of the states lies in shells that aren't named, such as most elements' outer s, or in no orbital, as between the atoms. Most metals' empty p shells aren't projected on, so their neighbours' counts and shares take in part of that weight.", "The empty d shell of Ca is projected on for the shares, and not for the counts.", "The d shell of Ca is wide enough to take in part of the neighbours' states, so its weight at the Fermi level can be too high."], "structure": {"cell": {"a": 4.18, "b": 15.68, "c": 6.621}, "sites": [["Ca", "4c", 0, 0.377, 0.25], ["Rh", "4c", 0, 0.7224, 0.25], ["Ga", "4a", 0, 0, 0], ["Ga", "4c", 0, 0.5663, 0.25], ["Ga", "8f", 0, 0.181, 0.0507]], "relaxed_in": "r²SCAN", "starting_structure": "a calculated one from the Alexandria database"}, "values": {"filled_shells": {"Rh 4d": {"electrons_per_atom": 8.4, "centre_eV": -2.72, "lower_mark_eV": -4.7, "upper_mark_eV": -1.1}, "Ga 4s": {"electrons_per_atom": 1.2, "centre_eV": -6.16, "lower_mark_eV": -9.3, "upper_mark_eV": -2.0}, "Ga 4p": {"electrons_per_atom": 2.1, "centre_eV": -3.19, "lower_mark_eV": -7.7, "upper_mark_eV": -0.5}}, "states_at_the_fermi_level_per_eV_per_atom": 0.37, "mean_states_per_eV_per_atom_in_ranges_from_the_fermi_level": {"−1.5 to 0 eV": 0.49, "−0.3 to 0 eV": 0.44, "0 to 0.3 eV": 0.33, "0 to 1.5 eV": 0.29}, "shares_at_the_fermi_level_percent": {"Ga 4p": 54, "Rh 4d": 18, "Ca 3d": 14, "Ga 4s": 9, "the rest": 4}, "states_at_the_fermi_level_per_eV_per_atom_of_its_element": {"Ca 3d": 0.32, "Rh 4d": 0.4, "Ga 4s": 0.051, "Ga 4p": 0.3}}, "ground_state": {"method": "r²SCAN", "program": "our DFT code", "energy_above_hull_meV_per_atom": 73, "magnetic_order": "none"}, "notes_on_the_results": {"notes": ["Within 1.5 eV of the Fermi level the density of states, per eV and atom and averaged over about 0.1 eV, is highest (0.55) at the lower end of that range. Within 1.5 eV of the Fermi level it is lowest (0.23) at +1.15 eV.", "The remaining notes are on the crystal's structure and ground state.", "Another structure of this formula, one built by analogy with a form of CaRhIn₄, in space group Pmma, lies 35 meV per atom below the crystal."]}, "run_times": {"this_property": ["Our DFT code, r²SCAN single point with density of states, 2 runs (12 atoms, 486 k-points, 2,560-point k-mesh for the density of states): 38 s to 1.9 min each on 16 vCPUs.", "Of these, the runs added for the analysis of the shells (methods run: r²SCAN) used 30 vCPU-minutes.", "Of these, the runs added for the analysis of the Fermi level (methods run: r²SCAN) used 10 vCPU-minutes.", "A calculation may also rest on runs that weren't added for it."]}}